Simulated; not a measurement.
{"formula": "EuFe2As2", "space_group": "I4/mmm", "property": "phonon spectrum", "method": {"name": "harmonic phonons by finite displacements in r²SCAN", "program": "The DFT code for the forces and phonopy 4.13 for the interpolation, with our own scripts for the force constants and sums", "known_error": "In our tests on crystals that r²SCAN makes magnetic metals, the highest optical frequency at Γ, without any longitudinal shift, was typically 4% from the measured one and at worst 19% (12 crystals), but it gave a stable ferromagnet (hcp Co) a large imaginary mode in two programs."}, "notes": ["The force constants are from frozen waves at 6 distinct wavevectors, on a superlattice that is at least 7 Å across.", "Its magnetic state has less symmetry than its space group, as has any distortion that comes with it, which can split modes, and where it makes two kinds of one named point, the softer is listed.", "The electrons are smeared by 0.15 eV, which weakens any anomaly that comes from the Fermi surface.", "On a superlattice under 10 Å across the displacements may be off by 5% or more, since it has few of the long waves on which they rest.", "The sums over the modes are given whether or not the crystal survives to each temperature, and leave out anharmonicity, thermal expansion, the electrons' part and the spins' part.", "The k-points can move a metal's low modes far: in our tests a denser mesh raised one by half in one metal, and made a large imaginary one real in another.", "An instability that the Fermi surface causes between the calculated wavevectors could be missed, as could a weak one to a uniform strain.", "The Debye temperature is that of a Debye spectrum with the same mean frequency, and can lie far from the usual one, which rests on the sound waves.", "The dispersion's lines are in the reciprocal axes of the conventional cell, and run from Γ up to the wave that doubles the primitive cell. A point with * is interpolated, which is least sure for the lowest branches, and can make a real mode imaginary. On a superlattice under 10 Å across, a low mode with * can be off by half or more, as one was in our test of HfVGe. The moments make some equivalent directions unlike. Each line is only one of those, and its indices don't say which.", "Wavevectors q are in the reciprocal axes of the conventional cell.", "The remaining notes are on the crystal's structure and ground state.", "r²SCAN can make the volume of a compound of divalent Eu 5% too small.", "r²SCAN puts europium's filled 4f states too high, which often closes a gap.", "In square sheets of Fe in tetrahedra, r²SCAN gives moments that are too large, and often a gap. Real crystals with such sheets are mostly metals, with smaller moments or, as in FeSe and LiFeAs, no magnetic order.", "r²SCAN can give a metal moments that are too large, or that the real one lacks, and can choose the wrong order."], "caution": "Some of these results are doubtful; see the notes after them.", "values": {"has_imaginary_modes": false, "highest_frequency_cm-1": 279, "optical_frequencies_at_gamma_cm-1": [75, 79, 83, 87, 125, 193, 207, 227, 248, 250, 251, 275], "frequencies_at_zone_boundary_cm-1": {"q = (0, 0, 1)": [42, 44, 49, 61, 74, 78, 85, 133, 169, 203, 225, 243, 251, 260, 276], "q = (1/2, 1/2, 0)": [58, 77, 88, 92, 107, 110, 111, 160, 186, 192, 203, 236, 252, 267, 271], "q = (1/2, 0, 1/2)": [59, 61, 80, 85, 88, 97, 109, 152, 160, 225, 226, 245, 248, 257, 258]}, "dispersion_cm-1": {"(ζ, 0, 0)": {"ζ = 0": [0, 0, 0, 75, 79, 83, 87, 125, 193, 207, 227, 248, 250, 251, 275], "ζ = 1/4*": [39, 46, 77, 77, 82, 91, 91, 133, 182, 205, 238, 245, 248, 254, 267], "ζ = 1/2*": [59, 61, 81, 82, 88, 96, 111, 150, 160, 225, 227, 244, 249, 255, 258], "ζ = 3/4*": [52, 56, 64, 65, 89, 93, 103, 139, 165, 199, 235, 243, 253, 255, 269], "ζ = 1": [42, 44, 49, 61, 74, 78, 85, 133, 169, 203, 225, 243, 251, 260, 276]}, "(ζ, ζ, 0)": {"ζ = 0": [0, 0, 0, 75, 79, 83, 87, 125, 193, 207, 227, 248, 250, 251, 275], "ζ = 1/8*": [18, 34, 52, 79, 81, 84, 90, 131, 191, 198, 234, 247, 249, 255, 268], "ζ = 1/4*": [37, 63, 72, 75, 91, 97, 110, 146, 182, 189, 242, 243, 249, 250, 265], "ζ = 3/8*": [55, 67, 83, 84, 92, 107, 134, 165, 168, 189, 223, 238, 250, 251, 275], "ζ = 1/2": [61, 72, 86, 88, 89, 113, 140, 159, 184, 191, 204, 237, 252, 253, 279]}, "(0, 0, ζ)": {"ζ = 0": [0, 0, 0, 75, 79, 83, 87, 125, 193, 207, 227, 248, 250, 251, 275], "ζ = 1/4*": [12, 14, 24, 70, 80, 84, 84, 127, 189, 206, 227, 247, 250, 252, 275], "ζ = 1/2*": [23, 28, 46, 62, 77, 80, 87, 129, 181, 205, 226, 245, 251, 256, 275], "ζ = 3/4*": [34, 41, 52, 64, 68, 79, 87, 132, 172, 204, 226, 244, 251, 259, 276], "ζ = 1": [42, 44, 49, 61, 74, 78, 85, 133, 169, 203, 225, 243, 251, 260, 276]}}, "density_of_states": {"bin_width_cm-1": 20, "percent_of_modes": [0, 1, 8, 12, 17, 6, 4, 4, 5, 4, 4, 6, 20, 7]}, "mean_frequency_cm-1": 155, "mean_frequency_by_element_cm-1": {"Eu": 73, "Fe": 190, "As": 161}, "debye_temperature_of_the_mean_frequency_K": 298, "widest_gap_cm-1": 0, "zero_point_energy_meV_per_atom": 28.8, "vibrational_free_energy_meV_per_atom": {"50 K": 28, "100 K": 23, "200 K": 1, "298 K": -32, "600 K": -175, "1000 K": -426}, "vibrational_entropy_J_per_K_mol_atoms": {"50 K": 5.0, "100 K": 13.8, "200 K": 27.4, "298 K": 36.6, "600 K": 53.5, "1000 K": 66.1}, "isochoric_heat_capacity_J_per_K_mol_atoms": {"50 K": 8.8, "100 K": 16.6, "200 K": 22.1, "298 K": 23.6, "600 K": 24.6, "1000 K": 24.8}, "isochoric_specific_heat_at_298_K_J_per_g_K": 0.285, "mean_on_site_force_constant_N_per_m": {"Eu": 52, "Fe": 136, "As": 137}, "rms_displacement_along_one_axis_at_298_K_Å": {"Eu": 0.109, "Fe": 0.097, "As": 0.096}, "rms_displacement_along_one_axis_at_0_K_Å": {"Eu": 0.041, "Fe": 0.045, "As": 0.043}, "rms_displacement_by_axis_at_298_K_Å": {"Eu": {"c": 0.126, "perpendicular to c": 0.1}, "Fe": {"c": 0.108, "perpendicular to c": 0.091}, "As": {"c": 0.101, "perpendicular to c": 0.093}}}, "measured": ["Measured: highest zone-centre phonon 263.4 cm⁻¹ (infrared reflectivity)."], "structure": {"cell": {"a": 3.932, "c": 12.344}, "sites": [["Eu", "2a", 0, 0, 0], ["Fe", "4d", 0, 0.5, 0.25], ["As", "4e", 0, 0, 0.3648]], "relaxed_in": "r²SCAN", "starting_structure": "a measured one from the Crystallography Open Database"}, "ground_state": {"method": "r²SCAN", "program": "dft", "energy_above_hull_meV_per_atom": 0, "magnetic_order": "antiferromagnetic"}, "notes_on_the_results": {"notes": ["The zone's boundary is listed only where a wave doubles the cell. The softest mode there has 56% of its kinetic energy on As and 44% on Fe, and moves the atoms mostly perpendicular to c.", "The spectrum has no gap wider than 6 cm⁻¹.", "It's calculated as a metal, without LO–TO splitting, so if the real crystal has a gap, the top of each band of modes may be too low.", "The forces are those of its calculated antiferromagnetic order at 0 K.", "The remaining notes are on the crystal's structure and ground state.", "In its magnetic order, a distortion strains the crystal by up to 2.0%, which is averaged out in the structure that is given."]}, "run_times": {"this_property": ["r²SCAN single point, 47 runs (spin-polarised): from 49 s (10 atoms, 560 k-points) to 12 min (20 atoms, 280 k-points) on 16 vCPUs (Intel Xeon), summing to 3.3 h.", "phonopy, phonon spectrum and thermal properties from given force constants (5 atoms): 3 s on 4 vCPUs (AMD EPYC).", "phonopy, phonon density of states from given force constants (5 atoms): 4 s on 4 vCPUs (AMD EPYC).", "phonopy, phonon dispersion from given force constants (5 atoms): 2 s on 4 vCPUs (AMD EPYC).", "Together these used 53 vCPU-hours."]}}